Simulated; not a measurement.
{"material": "LaScO₃/KNb₀.₅Sb₀.₅O₃ on KTaO₃(001)", "family": "junctions of perovskite oxides", "design": {"substrate": "KTaO3", "face": "001", "first": "LaScO3", "second": "KNb0.5Sb0.5O3"}, "junction": "LaScO₃/KNb₀.₅Sb₀.₅O₃ on KTaO₃(001)", "structure": "perovskite", "substrate": "KTaO₃", "face": "(001)", "method": {"program": "dft", "version": "0.2.0 for most permittivities and relaxations of superlattices", "settings": "PAW at 520 eV. Each layer is relaxed in r²SCAN as a strained bulk crystal. Its band edges are those of a dielectric-dependent hybrid, which is PBE0 with its share of exact exchange set once to the inverse of the layer's electronic permittivity in r²SCAN. r²SCAN adds the shifts from a finer k-mesh and from spin–orbit coupling. The potentials at the atoms of an r²SCAN superlattice line up the two layers, whose middles are held while the interfaces relax, and the barriers are the mean of its two interfaces'."}, "check_against_measurements": {"summary": "The barrier for holes was compared with five measured junctions (Schafranek et al., 2011; Treske et al., 2015; Baniecki et al., 2017; Kim et al., 2019; Hoffmann et al., 2026), which are too few for a verdict. Two of the five are photoemission values that their authors think 0.3 and 0.4 eV too small, and two more junctions were left out since laboratories disagree. Its mean error was 0.58 eV in a value, more than the measured values' mean size of 0.34 eV, and 0.43 eV in a change between two junctions, which beats predicting no change (0.73 eV) only through one of the five. Two barriers calculated as 1.1 eV were measured as 0.16 and 0.30 eV, and one calculated as −0.54 eV as 0.15 eV. HSE06, which hadn't been chosen beforehand, did better on the same five, with 0.37 eV in a value and 0.16 eV in a change. The barrier for electrons did worse than predicting no change, with a mean error of 1.2 eV on six junctions, whose values were derived from valence offsets and gaps, or from tunnelling fits that their authors call underestimates (Kim et al., 2017 and 2019; Cho et al., 2021). Alloys and the gaps are unchecked.", "properties": {"barrier for holes": {"bar": "missed, with too few cases, an error in a change of 0.43 eV, against a bar of 0.35 and 0.73 for predicting no change, and an error in a value of 0.58 eV, against a bar of 0.17", "least_change_taken_as_resolved": "0.75 eV"}}, "failed": {"barrier for electrons": "an error in a change of 0.83 eV, against a bar of 0.13 and 0.27 for predicting no change"}}, "warnings": "An alloy is one small ordered cell, the interfaces are undoped, and the atoms don't vibrate. Whether a layer could be grown, or would relax its strain, separate or take another structure, is untested. Each bulk layer keeps a centre of inversion, so a ferroelectric is calculated unpolarised. The superlattice's free planes can polarise. In five junctions with a titanate, barring their moves in the plane changed the r²SCAN line-up by up to 0.05 eV. Relaxed in the DFT code's r²SCAN, eleven alloys' lattice constants lay from 0.1% below to 0.8% above the interpolated ones, so an alloy's strains can be out by that much. Two B cations in equal amounts are in rock-salt order, whose gap may be far from a random alloy's. The layers share an AO plane at one interface and a BO₂ plane at the other, and the barriers are the mean of the two. Those planes leave no charge even where the cations' valences differ, so any electron gas is left out.", "definitions": "The barrier for electrons is the second layer's conduction edge less the first's, and that for holes is the first's valence edge less the second's. Of the four methods, the last is the result, and the only one that the check against measurements speaks of. The substrate only sets the lattice in the plane. Strain is positive under tension, against a lattice that in an alloy is interpolated linearly between calculated ones.", "barriers_from_the_first_layer_into_the_second_eV": {"r²SCAN": {"electrons": -1.704, "holes": 0.184}, "HSE06": {"electrons": -2.103, "holes": 0.266}, "dielectric-dependent hybrid": {"electrons": -2.04, "holes": 0.308}, "that hybrid with spin–orbit coupling": {"electrons": -2.043, "holes": 0.313}}, "calculated_alignment": "staggered (type II)", "layers": [{"material": "LaScO₃", "is_an_ordered_model_of_an_alloy": false, "strains_along_the_cell_vectors_in_the_plane_percent": [-1.57, -1.57], "principal_strains_in_the_plane_percent": [-1.57, -1.57], "strain_along_the_growth_percent": 1.23, "mean_bonds_A": {"Sc–O": 2.09}, "mean_B_O_B_angles_degrees": {"in the plane": 148.6, "across the plane": 149.7}, "electronic_permittivity_r2scan": 4.65, "share_of_exact_exchange": 0.215, "orbitals_of_the_edges_r2scan": {"valence": {"O 2p": 0.959, "La 5p": 0.011, "La 5d": 0.019, "La 4f": 0.006}, "conduction": {"O 2p": 0.025, "Sc 3d": 0.631, "La 5d": 0.108, "La 4f": 0.235}}, "gap_eV": {"r²SCAN": 4.479, "HSE06": 5.815, "dielectric-dependent hybrid": 6.201, "that hybrid with spin–orbit coupling": 6.2}, "structure_before_relaxing_A": {"symbols": ["O", "O", "O", "O", "O", "O", "O", "O", "O", "O", "O", "O", "Sc", "Sc", "Sc", "Sc", "La", "La", "La", "La"], "cell": [[5.643, 0.0, 0.0], [0.0, 5.643, 0.0], [0.0, 0.0, 8.184333]], "positions": [[1.269675, 1.551825, -0.204626], [4.091175, 1.269675, 0.204626], [1.551825, 4.373325, -0.204626], [4.373325, 4.091175, 0.204626], [0.282126, 0.0, 2.046083], [2.539374, 2.8215, 2.046083], [1.269675, 1.551825, 4.296792], [4.091175, 1.269675, 3.887541], [1.551825, 4.373325, 4.296792], [4.373325, 4.091175, 3.887541], [-0.282126, 0.0, 6.13825], [3.103626, 2.8215, 6.13825], [0.0, 0.0, 0.0], [2.8215, 2.8215, 0.0], [0.0, 0.0, 4.092167], [2.8215, 2.8215, 4.092167], [2.8215, 0.0, 2.046083], [0.0, 2.8215, 2.046083], [2.8215, 0.0, 6.13825], [0.0, 2.8215, 6.13825]]}, "structure_after_relaxing_A": {"symbols": ["O", "O", "O", "O", "O", "O", "O", "O", "O", "O", "O", "O", "Sc", "Sc", "Sc", "Sc", "La", "La", "La", "La"], "cell": [[5.643, 0.0, 0.0], [0.0, 5.643, 0.0], [0.0, 0.0, 8.206752]], "positions": [[1.155121, 1.67032, 7.780902], [3.976621, 1.15118, 0.42585], [1.666379, 4.49182, 7.780902], [4.487879, 3.97268, 0.42585], [0.534611, 0.151679, 2.051688], [2.286889, 2.973179, 2.051688], [1.155121, 1.67032, 4.529226], [3.976621, 1.15118, 3.677526], [1.666379, 4.49182, 4.529226], [4.487879, 3.97268, 3.677526], [5.108389, -0.151679, 6.155064], [3.356111, 2.669821, 6.155064], [0.0, 0.0, 0.0], [2.8215, 2.8215, 0.0], [0.0, 0.0, 4.103376], [2.8215, 2.8215, 4.103376], [2.881325, -0.216637, 2.051688], [-0.059825, 2.604863, 2.051688], [2.761675, 0.216637, 6.155064], [0.059825, 3.038137, 6.155064]]}}, {"material": "KNb₀.₅Sb₀.₅O₃", "is_an_ordered_model_of_an_alloy": true, "strains_along_the_cell_vectors_in_the_plane_percent": [0.25, 0.25], "principal_strains_in_the_plane_percent": [0.25, 0.25], "strain_along_the_growth_percent": -0.18, "mean_bonds_A": {"Nb–O": 1.992, "Sb–O": 1.992}, "mean_B_O_B_angles_degrees": {"in the plane": 180.0, "across the plane": 180.0}, "electronic_permittivity_r2scan": 4.49, "share_of_exact_exchange": 0.223, "orbitals_of_the_edges_r2scan": {"valence": {"O 2p": 1.0}, "conduction": {"O 2s": 0.209, "O 2p": 0.128, "Nb 4d": 0.321, "Sb 5s": 0.334}}, "gap_eV": {"r²SCAN": 2.959, "HSE06": 3.977, "dielectric-dependent hybrid": 4.469, "that hybrid with spin–orbit coupling": 4.47}, "structure_before_relaxing_A": {"symbols": ["O", "O", "O", "O", "O", "O", "O", "O", "O", "O", "O", "O", "Nb", "Sb", "Sb", "Nb", "K", "K", "K", "K"], "cell": [[5.643, 0.0, 0.0], [0.0, 5.643, 0.0], [0.0, 0.0, 7.948145]], "positions": [[1.269675, 1.551825, -0.198719], [4.091175, 1.269675, 0.198719], [1.551825, 4.373325, -0.198719], [4.373325, 4.091175, 0.198719], [0.282128, 0.0, 1.987036], [2.539372, 2.8215, 1.987036], [1.269675, 1.551825, 4.172791], [4.091175, 1.269675, 3.775354], [1.551825, 4.373325, 4.172791], [4.373325, 4.091175, 3.775354], [-0.282128, 0.0, 5.961109], [3.103628, 2.8215, 5.961109], [0.0, 0.0, 0.0], [2.8215, 2.8215, 0.0], [0.0, 0.0, 3.974073], [2.8215, 2.8215, 3.974073], [2.8215, 0.0, 1.987036], [0.0, 2.8215, 1.987036], [2.8215, 0.0, 5.961109], [0.0, 2.8215, 5.961109]]}, "structure_after_relaxing_A": {"symbols": ["O", "O", "O", "O", "O", "O", "O", "O", "O", "O", "O", "O", "Nb", "Sb", "Sb", "Nb", "K", "K", "K", "K"], "cell": [[5.643, 0.0, 0.0], [0.0, 5.643, 0.0], [-2.9e-05, 0.0, 7.945829]], "positions": [[1.410602, 1.410628, 7.945807], [4.232371, 1.410629, 2.5e-05], [1.4106, 4.232371, 7.945804], [4.232369, 4.232372, 2.2e-05], [3.6e-05, 2e-06, 1.986333], [2.82145, 2.821502, 1.986581], [1.410856, 1.410871, 3.972939], [4.232116, 1.410872, 3.972893], [1.410854, 4.232128, 3.972936], [4.232115, 4.232129, 3.97289], [5.642935, -2e-06, 5.959495], [2.821521, 2.821498, 5.959247], [0.0, 0.0, 0.0], [2.8215, 2.8215, -0.0], [-1.5e-05, 0.0, 3.972914], [2.821485, 2.8215, 3.972914], [2.821502, -1e-06, 1.98646], [-1.7e-05, 2.821499, 1.986454], [2.821469, 1e-06, 5.959369], [-1.3e-05, 2.821501, 5.959374]]}}], "superlattice": {"thicknesses_A": {"KNb₀.₅Sb₀.₅O₃": 21.9, "LaScO₃": 26.7}, "atoms_held": [1, 3, 6, 8, 11, 14, 17, 20, 23, 26, 29, 31, 34, 36, 39, 42, 45, 48, 51, 53, 56, 59, 63, 66, 70, 73, 76, 79, 82, 85, 89, 92, 95, 98, 102, 105, 108, 111, 115, 118], "structure_before_relaxing_A": {"symbols": ["O", "O", "O", "O", "O", "O", "O", "O", "O", "O", "O", "O", "O", "O", "O", "O", "O", "O", "O", "O", "O", "O", "O", "O", "O", "O", "O", "O", "O", "O", "O", "O", "O", "Nb", "Nb", "Nb", "Sb", "Sb", "Sb", "Sb", "Sb", "Nb", "Nb", "Nb", "K", "K", "K", "K", "K", "K", "K", "K", "K", "K", "K", "O", "O", "O", "O", "O", "O", "O", "O", "O", "O", "O", "O", "O", "O", "O", "O", "O", "O", "O", "O", "O", "O", "O", "O", "O", "O", "O", "O", "O", "O", "O", "O", "O", "O", "O", "O", "O", "O", "O", "Sc", "Sc", "Sc", "Sc", "Sc", "Sc", "Sc", "Sc", "Sc", "Sc", "Sc", "Sc", "Sc", "La", "La", "La", "La", "La", "La", "La", "La", "La", "La", "La", "La", "La"], "cell": [[5.643, 0.0, 0.0], [0.0, 5.643, 0.0], [-8e-05, 0.0, 48.522974]], "positions": [[1.410551, 1.410628, 48.522952], [1.410602, 1.410628, 7.945807], [1.410573, 1.410628, 15.891636], [4.232342, 1.410629, 7.945854], [4.232313, 1.410629, 15.891683], [1.410549, 4.232371, 48.522949], [1.4106, 4.232371, 7.945804], [1.410571, 4.232371, 15.891633], [4.23234, 4.232372, 7.945851], [4.232311, 4.232372, 15.89168], [3.6e-05, 2e-06, 1.986333], [7e-06, 2e-06, 9.932162], [-2.2e-05, 2e-06, 17.877991], [2.82145, 2.821502, 1.986581], [2.821421, 2.821502, 9.93241], [2.821392, 2.821502, 17.878239], [1.410856, 1.410871, 3.972939], [1.410827, 1.410871, 11.918768], [1.410798, 1.410871, 19.864597], [4.232116, 1.410872, 3.972893], [4.232087, 1.410872, 11.918722], [4.232058, 1.410872, 19.864551], [1.410854, 4.232128, 3.972936], [1.410825, 4.232128, 11.918765], [1.410796, 4.232128, 19.864594], [4.232115, 4.232129, 3.97289], [4.232086, 4.232129, 11.918719], [4.232057, 4.232129, 19.864548], [5.642935, 5.642998, 5.959495], [5.642906, 5.642998, 13.905324], [2.821521, 2.821498, 5.959247], [2.821492, 2.821498, 13.905076], [2.821463, 2.821498, 21.850905], [0.0, -0.0, 0.0], [5.642971, -0.0, 7.945829], [5.642942, -0.0, 15.891658], [2.821471, 2.8215, 7.945829], [2.821442, 2.8215, 15.891658], [5.642985, -0.0, 3.972914], [5.642956, -0.0, 11.918743], [5.642927, -0.0, 19.864572], [2.821485, 2.8215, 3.972914], [2.821456, 2.8215, 11.918743], [2.821427, 2.8215, 19.864572], [2.821502, 5.642999, 1.98646], [2.821473, 5.642999, 9.932289], [2.821444, 5.642999, 17.878118], [5.642983, 2.821499, 1.986454], [5.642954, 2.821499, 9.932283], [5.642925, 2.821499, 17.878112], [2.821469, 1e-06, 5.959369], [2.82144, 1e-06, 13.905198], [5.642987, 2.821501, 5.959374], [5.642958, 2.821501, 13.905203], [5.642929, 2.821501, 21.851032], [1.155041, 1.67032, 23.476868], [1.155041, 1.67032, 31.68362], [1.155041, 1.67032, 39.890372], [3.976541, 1.15118, 24.328568], [3.976541, 1.15118, 32.53532], [3.976541, 1.15118, 40.742072], [3.976621, 1.15118, 0.42585], [1.666299, 4.49182, 23.476868], [1.666299, 4.49182, 31.68362], [1.666299, 4.49182, 39.890372], [4.487799, 3.97268, 24.328568], [4.487799, 3.97268, 32.53532], [4.487799, 3.97268, 40.742072], [4.487879, 3.97268, 0.42585], [0.534531, 0.151679, 25.954406], [0.534531, 0.151679, 34.161158], [0.534531, 0.151679, 42.36791], [2.286809, 2.973179, 25.954406], [2.286809, 2.973179, 34.161158], [2.286809, 2.973179, 42.36791], [1.155041, 1.67032, 28.431944], [1.155041, 1.67032, 36.638696], [1.155041, 1.67032, 44.845448], [3.976541, 1.15118, 27.580244], [3.976541, 1.15118, 35.786996], [3.976541, 1.15118, 43.993748], [1.666299, 4.49182, 28.431944], [1.666299, 4.49182, 36.638696], [1.666299, 4.49182, 44.845448], [4.487799, 3.97268, 27.580244], [4.487799, 3.97268, 35.786996], [4.487799, 3.97268, 43.993748], [5.108309, 5.491321, 21.85103], [5.108309, 5.491321, 30.057782], [5.108309, 5.491321, 38.264534], [5.108309, 5.491321, 46.471286], [3.356031, 2.669821, 30.057782], [3.356031, 2.669821, 38.264534], [3.356031, 2.669821, 46.471286], [5.64292, -0.0, 23.902718], [5.64292, -0.0, 32.10947], [5.64292, -0.0, 40.316222], [2.82142, 2.8215, 23.902718], [2.82142, 2.8215, 32.10947], [2.82142, 2.8215, 40.316222], [2.8215, 2.8215, 0.0], [5.64292, -0.0, 28.006094], [5.64292, -0.0, 36.212846], [5.64292, -0.0, 44.419598], [2.82142, 2.8215, 28.006094], [2.82142, 2.8215, 36.212846], [2.82142, 2.8215, 44.419598], [2.881245, 5.426363, 25.954406], [2.881245, 5.426363, 34.161158], [2.881245, 5.426363, 42.36791], [5.583095, 2.604863, 25.954406], [5.583095, 2.604863, 34.161158], [5.583095, 2.604863, 42.36791], [2.761595, 0.216637, 21.85103], [2.761595, 0.216637, 30.057782], [2.761595, 0.216637, 38.264534], [2.761595, 0.216637, 46.471286], [0.059745, 3.038137, 30.057782], [0.059745, 3.038137, 38.264534], [0.059745, 3.038137, 46.471286]]}, "structure_after_relaxing_A": {"symbols": ["O", "O", "O", "O", "O", "O", "O", "O", "O", "O", "O", "O", "O", "O", "O", "O", "O", "O", "O", "O", "O", "O", "O", "O", "O", "O", "O", "O", "O", "O", "O", "O", "O", "Nb", "Nb", "Nb", "Sb", "Sb", "Sb", "Sb", "Sb", "Nb", "Nb", "Nb", "K", "K", "K", "K", "K", "K", "K", "K", "K", "K", "K", "O", "O", "O", "O", "O", "O", "O", "O", "O", "O", "O", "O", "O", "O", "O", "O", "O", "O", "O", "O", "O", "O", "O", "O", "O", "O", "O", "O", "O", "O", "O", "O", "O", "O", "O", "O", "O", "O", "O", "Sc", "Sc", "Sc", "Sc", "Sc", "Sc", "Sc", "Sc", "Sc", "Sc", "Sc", "Sc", "Sc", "La", "La", "La", "La", "La", "La", "La", "La", "La", "La", "La", "La", "La"], "cell": [[5.643, 0.0, 0.0], [0.0, 5.643, 0.0], [-8e-05, 0.0, 48.522974]], "positions": [[1.269931, 1.470194, 48.067392], [1.410602, 1.410628, 7.945807], [1.399022, 1.411526, 15.868073], [4.232342, 1.410629, 7.945854], [4.228667, 1.412081, 15.908551], [1.470236, 4.388857, 48.057467], [1.4106, 4.232371, 7.945804], [1.399359, 4.23794, 15.867627], [4.23234, 4.232372, 7.945851], [4.227715, 4.238154, 15.909435], [0.132373, 0.008637, 1.949834], [7e-06, 2e-06, 9.932162], [0.061534, 0.002267, 17.892046], [2.729637, 2.828468, 2.041361], [2.821421, 2.821502, 9.93241], [2.734993, 2.828238, 17.858525], [1.413198, 1.400043, 4.000304], [1.410827, 1.410871, 11.918768], [1.423961, 1.378665, 20.029165], [4.251147, 1.402829, 3.924953], [4.232087, 1.410872, 11.918722], [4.191166, 1.398983, 19.764318], [1.408933, 4.241041, 4.000802], [1.410825, 4.232128, 11.918765], [1.432513, 4.289256, 20.016185], [4.250564, 4.243054, 3.925215], [4.232086, 4.232129, 11.918719], [4.200995, 4.256858, 19.771413], [5.629049, 5.643676, 5.966176], [5.642906, 5.642998, 13.905324], [2.839837, 2.822183, 5.971737], [2.821492, 2.821498, 13.905076], [3.012538, 2.763804, 21.765284], [-0.056504, 0.020295, 0.01478], [5.642971, 0.0, 7.945829], [5.647028, 0.002889, 15.878238], [2.821471, 2.8215, 7.945829], [2.813838, 2.824951, 15.886548], [5.652776, 0.001139, 3.990483], [5.642956, 0.0, 11.918743], [5.620918, 0.020641, 19.863343], [2.810121, 2.822753, 3.945559], [2.821456, 2.8215, 11.918743], [2.851495, 2.86455, 19.873241], [2.838775, 5.639242, 2.005298], [2.821473, 5.642999, 9.932289], [2.808454, 5.659231, 17.847225], [5.625471, 2.814947, 2.005246], [5.642954, 2.821499, 9.932283], [5.639943, 2.826159, 17.864512], [2.828023, 0.000973, 5.964036], [2.82144, 1e-06, 13.905198], [5.640404, 2.822396, 5.963623], [5.642958, 2.821501, 13.905203], [5.664453, 2.879926, 21.942504], [1.319935, 1.53704, 23.671477], [1.155041, 1.67032, 31.68362], [1.152344, 1.671824, 39.895258], [4.034288, 1.133794, 24.178904], [3.976541, 1.15118, 32.53532], [3.975241, 1.152527, 40.741582], [4.164738, 1.269068, -0.011296], [1.804784, 4.542836, 23.616051], [1.666299, 4.49182, 31.68362], [1.665925, 4.4942, 39.893254], [4.494521, 3.988964, 24.379673], [4.487799, 3.97268, 32.53532], [4.485554, 3.974234, 40.743582], [4.406888, 4.146354, -0.01655], [0.519433, 0.113983, 25.979361], [0.534531, 0.151679, 34.161158], [0.520835, 0.148972, 42.353152], [2.324527, 2.967446, 25.97864], [2.286809, 2.973179, 34.161158], [2.291603, 2.972956, 42.349859], [1.172054, 1.664065, 28.433044], [1.155041, 1.67032, 36.638696], [1.105352, 1.706011, 44.782116], [3.99083, 1.146542, 27.571635], [3.976541, 1.15118, 35.786996], [3.938395, 1.1094, 44.026875], [1.681355, 4.486392, 28.442944], [1.666299, 4.49182, 36.638696], [1.707399, 4.534793, 44.777754], [4.519358, 3.950754, 27.603552], [4.487799, 3.97268, 35.786996], [4.521867, 3.931617, 44.04168], [5.330011, 5.630822, 21.794748], [5.111954, 5.491825, 30.064983], [5.108309, 5.491321, 38.264534], [5.217014, 5.561871, 46.44196], [3.365324, 2.664495, 30.067332], [3.356031, 2.669821, 38.264534], [3.254443, 2.703397, 46.416658], [5.717703, -0.048227, 23.93626], [5.64292, 0.0, 32.10947], [5.637064, 0.000169, 40.302648], [2.822873, 2.812893, 23.960762], [2.82142, 2.8215, 32.10947], [2.823226, 2.821591, 40.304094], [2.814599, 2.858221, -0.018105], [5.651694, -0.008103, 28.012198], [5.64292, 0.0, 36.212846], [5.659256, -0.010121, 44.38498], [2.845639, 2.823176, 28.017261], [2.82142, 2.8215, 36.212846], [2.795672, 2.813713, 44.393477], [2.898529, 5.442039, 25.923484], [2.881245, 5.426363, 34.161158], [2.870956, 5.420777, 42.355735], [5.619319, 2.596956, 25.951425], [5.583095, 2.604863, 34.161158], [5.585704, 2.599383, 42.359114], [2.798139, 0.186135, 22.034099], [2.765943, 0.216169, 30.055509], [2.761595, 0.216637, 38.264534], [2.794281, 0.174751, 46.437986], [0.068821, 3.037276, 30.047485], [0.059745, 3.038137, 38.264534], [-0.018446, 2.971559, 46.448149]]}}, "run_times": ["r²SCAN relaxation of a strained layer in the DFT code, 4 runs (20 atoms): 37 to 74 s each on 16 vCPUs (AMD EPYC, Intel Xeon).", "r²SCAN bands and permittivity of a strained layer in the DFT code, 2 runs (20 atoms): 118 to 178 s each on 16 vCPUs (Intel Xeon).", "r²SCAN, HSE06, dielectric-dependent hybrid and spin–orbit levels of a strained layer in the DFT code, 2 runs (20 atoms): 75 to 152 s each on 16 vCPUs (AMD EPYC, Intel Xeon).", "r²SCAN relaxation of the superlattice (120 atoms): 398 s on 16 vCPUs (Intel Xeon)."]}